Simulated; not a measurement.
{"material": "amorphous Y₀.₈Ti₀.₂O₁.₆ on GaN", "family": "amorphous insulators on GaN and silicon carbide", "design": {"channel": "GaN", "host": "Y", "guest": "Ti", "share": 0.2, "nitrogen": 0}, "what": "one periodic stack of amorphous Y₀.₈Ti₀.₂O₁.₆ and GaN(0001), with two interfaces", "formula": "Ga120Ti8Y32H18N120O73", "method": "Quenched from the melt with the learned potential PET-MAD, and partly relaxed in r²SCAN with the channel's inner planes held. The barriers use this stack's line-up, HSE06 edges for the channel, and dielectric-dependent PBE0 edges for the vibrating glass. The channel is two mirrored halves, whose backs are capped with hydrogen and face each other across a gap.", "check_against_measurements": {"summary": "Barriers for holes were compared with 18 photoemission values from three groups, mostly of simple oxides on GaN. A change of insulator within one group's values was 0.63 eV off, against 1.03 eV for predicting no change, but among the metal oxides alone it was hardly better than predicting no change. Barriers for electrons failed the same check (1.6 eV off, no better than no change), and oxynitrides, the interface's own dipole and the other properties are unchecked.", "properties": {"barrier for holes": {"bar": "missed, with an error in a change of 0.63 eV, where 0.5 was allowed and predicting no change gives 1.03", "least_change_taken_as_resolved": "0.65 eV"}}, "failed": {"barrier for electrons": "an error in a change of 1.63 eV, against a bar of 0.50 and 1.60 for predicting no change"}}, "known_limit": "Against 12 measured cases on GaN and SiC, ten of this method's conduction edges were within about 0.8 eV, as often high as low. MgO's was about 3 eV too low, and that of an oxide of Al and Ti 1.5 eV too high. So a change in the barrier for electrons between insulators was no better than predicting none.", "caveats": ["By our own rule, a cell is partly crystallised if its cations' strongest Bragg peak is over half a perfect crystal's. Glassy ones have 0.15 to 0.4 of it, and some lie between.", "The hybrid's gaps of these glasses can miss those of real films by about 2 eV either way. Silica's is 9.9 eV against a measured 8.9 (Afanas'ev and Stesmans, 2000), and MgO's barriers on GaN are 2.3 eV for holes and 0.1 for electrons, against a measured 1.2 and 2.8 (Supardan and colleagues, 2019)."], "quench_ps": 13.8, "partly_crystallised": false, "strongest_bragg_peak_of_the_cations": 0.258, "barriers_ev": {"electrons": 1.18, "holes": 1.171}, "r2scan_gap_at_one_k_point_ev": 2.337, "largest_force_left_ev_angstrom": 0.077, "structure_from_learned_potential": {"lattice_angstrom": [[9.567, 5.524, 0.0], [-9.567, 5.524, 0.0], [0.0, 0.0, 45.37]], "sites_fractional": [["Ga", 0.0021, 0.5003, 0.621], ["Ga", 0.174, 0.8324, 0.6185], ["Ga", 0.0037, 0.9973, 0.6192], ["Ga", 0.165, 0.3305, 0.6167], ["Ga", 0.3347, 0.6637, 0.6175], ["Ga", 0.3328, 0.1651, 0.6204], ["Ga", 0.5011, 0.4971, 0.6179], ["Ga", 0.6631, 0.8294, 0.6172], ["Ga", 0.5016, 0.0055, 0.6169], ["Ga", 0.6646, 0.3317, 0.6189], ["Ga", 0.8372, 0.6689, 0.6209], ["Ga", 0.8344, 0.168, 0.6164], ["N", 0.1668, 0.6629, 0.6044], ["N", 0.334, 0.0021, 0.6039], ["N", 0.1666, 0.1637, 0.6043], ["N", 0.3344, 0.4974, 0.6037], ["N", 0.4989, 0.8351, 0.6041], ["N", 0.4991, 0.329, 0.6044], ["N", 0.6701, 0.6658, 0.6044], ["N", 0.8353, 0.9986, 0.6052], ["N", 0.669, 0.1694, 0.6034], ["N", 0.8337, 0.4992, 0.6063], ["N", 0.0043, 0.8321, 0.6051], ["N", 0.9991, 0.335, 0.604], ["Ga", 0.1661, 0.6658, 0.5614], ["Ga", 0.3329, 0.0006, 0.5612], ["Ga", 0.167, 0.1658, 0.5614], ["Ga", 0.3338, 0.4997, 0.5609], ["Ga", 0.4996, 0.8336, 0.561], ["Ga", 0.4996, 0.3321, 0.5614], ["Ga", 0.6677, 0.6662, 0.5614], ["Ga", 0.8341, 0.9997, 0.5614], ["Ga", 0.6668, 0.1675, 0.5607], ["Ga", 0.8337, 0.5001, 0.5623], ["Ga", 0.0004, 0.8328, 0.5618], ["Ga", 0.0, 0.3345, 0.5611], ["N", 0.0, 0.5, 0.5471], ["N", 0.1667, 0.8333, 0.5471], ["N", 0.0, 0.0, 0.5471], ["N", 0.1667, 0.3333, 0.5471], ["N", 0.3333, 0.6667, 0.5471], ["N", 0.3333, 0.1667, 0.5471], ["N", 0.5, 0.5, 0.5471], ["N", 0.6667, 0.8333, 0.5471], ["N", 0.5, 0.0, 0.5471], ["N", 0.6667, 0.3333, 0.5471], ["N", 0.8333, 0.6667, 0.5471], ["N", 0.8333, 0.1667, 0.5471], ["Ga", 0.0, 0.5, 0.5039], ["Ga", 0.1667, 0.8333, 0.5039], ["Ga", 0.0, 0.0, 0.5039], ["Ga", 0.1667, 0.3333, 0.5039], ["Ga", 0.3333, 0.6667, 0.5039], ["Ga", 0.3333, 0.1667, 0.5039], ["Ga", 0.5, 0.5, 0.5039], ["Ga", 0.6667, 0.8333, 0.5039], ["Ga", 0.5, 0.0, 0.5039], ["Ga", 0.6667, 0.3333, 0.5039], ["Ga", 0.8333, 0.6667, 0.5039], ["Ga", 0.8333, 0.1667, 0.5039], ["N", 0.1667, 0.6667, 0.4898], ["N", 0.3333, 1.0, 0.4898], ["N", 0.1667, 0.1667, 0.4898], ["N", 0.3333, 0.5, 0.4898], ["N", 0.5, 0.8333, 0.4898], ["N", 0.5, 0.3333, 0.4898], ["N", 0.6667, 0.6667, 0.4898], ["N", 0.8333, 1.0, 0.4898], ["N", 0.6667, 0.1667, 0.4898], ["N", 0.8333, 0.5, 0.4898], ["N", 0.0, 0.8333, 0.4898], ["N", 1.0, 0.3333, 0.4898], ["Ga", 0.1667, 0.6667, 0.4467], ["Ga", 0.3333, 1.0, 0.4467], ["Ga", 0.1667, 0.1667, 0.4467], ["Ga", 0.3333, 0.5, 0.4467], ["Ga", 0.5, 0.8333, 0.4467], ["Ga", 0.5, 0.3333, 0.4467], ["Ga", 0.6667, 0.6667, 0.4467], ["Ga", 0.8333, 1.0, 0.4467], ["Ga", 0.6667, 0.1667, 0.4467], ["Ga", 0.8333, 0.5, 0.4467], ["Ga", 0.0, 0.8333, 0.4467], ["Ga", 1.0, 0.3333, 0.4467], ["N", 0.0, 0.5, 0.4326], ["N", 0.1667, 0.8333, 0.4326], ["N", 0.0, 0.0, 0.4326], ["N", 0.1667, 0.3333, 0.4326], ["N", 0.3333, 0.6667, 0.4326], ["N", 0.3333, 0.1667, 0.4326], ["N", 0.5, 0.5, 0.4326], ["N", 0.6667, 0.8333, 0.4326], ["N", 0.5, 0.0, 0.4326], ["N", 0.6667, 0.3333, 0.4326], ["N", 0.8333, 0.6667, 0.4326], ["N", 0.8333, 0.1667, 0.4326], ["Ga", 0.0, 0.5, 0.3894], ["Ga", 0.1667, 0.8333, 0.3894], ["Ga", 0.0, 0.0, 0.3894], ["Ga", 0.1667, 0.3333, 0.3894], ["Ga", 0.3333, 0.6667, 0.3894], ["Ga", 0.3333, 0.1667, 0.3894], ["Ga", 0.5, 0.5, 0.3894], ["Ga", 0.6667, 0.8333, 0.3894], ["Ga", 0.5, 0.0, 0.3894], ["Ga", 0.6667, 0.3333, 0.3894], ["Ga", 0.8333, 0.6667, 0.3894], ["Ga", 0.8333, 0.1667, 0.3894], ["N", 0.1667, 0.6667, 0.3753], ["N", 0.3333, 1.0, 0.3753], ["N", 0.1667, 0.1667, 0.3753], ["N", 0.3333, 0.5, 0.3753], ["N", 0.5, 0.8333, 0.3753], ["N", 0.5, 0.3333, 0.3753], ["N", 0.6667, 0.6667, 0.3753], ["N", 0.8333, 1.0, 0.3753], ["N", 0.6667, 0.1667, 0.3753], ["N", 0.8333, 0.5, 0.3753], ["N", 0.0, 0.8333, 0.3753], ["N", 1.0, 0.3333, 0.3753], ["H", 0.3333, 1.0, 0.3528], ["H", 0.1667, 0.1667, 0.3528], ["H", 0.3333, 0.5, 0.3528], ["H", 0.5, 0.8333, 0.3528], ["H", 0.6667, 0.6667, 0.3528], ["H", 0.6667, 0.1667, 0.3528], ["H", 0.8333, 0.5, 0.3528], ["H", 0.0, 0.8333, 0.3528], ["H", 1.0, 0.3333, 0.3528], ["Ga", 0.0015, 0.5016, 0.9996], ["Ga", 0.1785, 0.842, 0.9997], ["Ga", 0.0025, 0.0042, 0.9968], ["Ga", 0.1674, 0.3353, 0.9973], ["Ga", 0.3354, 0.6675, 0.0019], ["Ga", 0.3348, 0.1701, 0.0014], ["Ga", 0.5033, 0.4984, 0.9983], ["Ga", 0.6692, 0.8331, 0.0009], ["Ga", 0.5034, 0.0065, 0.001], ["Ga", 0.667, 0.3316, 0.0047], ["Ga", 0.8345, 0.6687, 0.9999], ["Ga", 0.8386, 0.1674, 0.0018], ["N", 0.1685, 0.6691, 0.014], ["N", 0.34, 0.0073, 0.0154], ["N", 0.165, 0.1685, 0.0133], ["N", 0.3372, 0.4998, 0.013], ["N", 0.5027, 0.8364, 0.0143], ["N", 0.5016, 0.3367, 0.0157], ["N", 0.6658, 0.6655, 0.0139], ["N", 0.8361, 0.9979, 0.0139], ["N", 0.6716, 0.1655, 0.0159], ["N", 0.8357, 0.5027, 0.0143], ["N", 0.0049, 0.8379, 0.0127], ["N", 0.0044, 0.3369, 0.0144], ["Ga", 0.1665, 0.6671, 0.0571], ["Ga", 0.3341, 0.0009, 0.0577], ["Ga", 0.1655, 0.1667, 0.0564], ["Ga", 0.3338, 0.4989, 0.0565], ["Ga", 0.5006, 0.834, 0.0573], ["Ga", 0.4994, 0.3341, 0.058], ["Ga", 0.6661, 0.6658, 0.057], ["Ga", 0.8345, 0.9995, 0.057], ["Ga", 0.6672, 0.1656, 0.0582], ["Ga", 0.8347, 0.5013, 0.0574], ["Ga", 0.001, 0.8349, 0.0562], ["Ga", 0.0015, 0.3343, 0.057], ["N", 0.0, 0.5, 0.0714], ["N", 0.1667, 0.8333, 0.0714], ["N", 0.0, 0.0, 0.0714], ["N", 0.1667, 0.3333, 0.0714], ["N", 0.3333, 0.6667, 0.0714], ["N", 0.3333, 0.1667, 0.0714], ["N", 0.5, 0.5, 0.0714], ["N", 0.6667, 0.8333, 0.0714], ["N", 0.5, 0.0, 0.0714], ["N", 0.6667, 0.3333, 0.0714], ["N", 0.8333, 0.6667, 0.0714], ["N", 0.8333, 0.1667, 0.0714], ["Ga", 0.0, 0.5, 0.1145], ["Ga", 0.1667, 0.8333, 0.1145], ["Ga", 0.0, 0.0, 0.1145], ["Ga", 0.1667, 0.3333, 0.1145], ["Ga", 0.3333, 0.6667, 0.1145], ["Ga", 0.3333, 0.1667, 0.1145], ["Ga", 0.5, 0.5, 0.1145], ["Ga", 0.6667, 0.8333, 0.1145], ["Ga", 0.5, 0.0, 0.1145], ["Ga", 0.6667, 0.3333, 0.1145], ["Ga", 0.8333, 0.6667, 0.1145], ["Ga", 0.8333, 0.1667, 0.1145], ["N", 0.1667, 0.6667, 0.1286], ["N", 0.3333, 1.0, 0.1286], ["N", 0.1667, 0.1667, 0.1286], ["N", 0.3333, 0.5, 0.1286], ["N", 0.5, 0.8333, 0.1286], ["N", 0.5, 0.3333, 0.1286], ["N", 0.6667, 0.6667, 0.1286], ["N", 0.8333, 1.0, 0.1286], ["N", 0.6667, 0.1667, 0.1286], ["N", 0.8333, 0.5, 0.1286], ["N", 0.0, 0.8333, 0.1286], ["N", 1.0, 0.3333, 0.1286], ["Ga", 0.1667, 0.6667, 0.1717], ["Ga", 0.3333, 1.0, 0.1717], ["Ga", 0.1667, 0.1667, 0.1717], ["Ga", 0.3333, 0.5, 0.1717], ["Ga", 0.5, 0.8333, 0.1717], ["Ga", 0.5, 0.3333, 0.1717], ["Ga", 0.6667, 0.6667, 0.1717], ["Ga", 0.8333, 1.0, 0.1717], ["Ga", 0.6667, 0.1667, 0.1717], ["Ga", 0.8333, 0.5, 0.1717], ["Ga", 0.0, 0.8333, 0.1717], ["Ga", 1.0, 0.3333, 0.1717], ["N", 0.0, 0.5, 0.1858], ["N", 0.1667, 0.8333, 0.1858], ["N", 0.0, 0.0, 0.1858], ["N", 0.1667, 0.3333, 0.1858], ["N", 0.3333, 0.6667, 0.1858], ["N", 0.3333, 0.1667, 0.1858], ["N", 0.5, 0.5, 0.1858], ["N", 0.6667, 0.8333, 0.1858], ["N", 0.5, 0.0, 0.1858], ["N", 0.6667, 0.3333, 0.1858], ["N", 0.8333, 0.6667, 0.1858], ["N", 0.8333, 0.1667, 0.1858], ["Ga", 0.0, 0.5, 0.229], ["Ga", 0.1667, 0.8333, 0.229], ["Ga", 0.0, 0.0, 0.229], ["Ga", 0.1667, 0.3333, 0.229], ["Ga", 0.3333, 0.6667, 0.229], ["Ga", 0.3333, 0.1667, 0.229], ["Ga", 0.5, 0.5, 0.229], ["Ga", 0.6667, 0.8333, 0.229], ["Ga", 0.5, 0.0, 0.229], ["Ga", 0.6667, 0.3333, 0.229], ["Ga", 0.8333, 0.6667, 0.229], ["Ga", 0.8333, 0.1667, 0.229], ["N", 0.1667, 0.6667, 0.2431], ["N", 0.3333, 1.0, 0.2431], ["N", 0.1667, 0.1667, 0.2431], ["N", 0.3333, 0.5, 0.2431], ["N", 0.5, 0.8333, 0.2431], ["N", 0.5, 0.3333, 0.2431], ["N", 0.6667, 0.6667, 0.2431], ["N", 0.8333, 1.0, 0.2431], ["N", 0.6667, 0.1667, 0.2431], ["N", 0.8333, 0.5, 0.2431], ["N", 0.0, 0.8333, 0.2431], ["N", 1.0, 0.3333, 0.2431], ["H", 0.3333, 1.0, 0.2656], ["H", 0.1667, 0.1667, 0.2656], ["H", 0.3333, 0.5, 0.2656], ["H", 0.5, 0.8333, 0.2656], ["H", 0.6667, 0.6667, 0.2656], ["H", 0.6667, 0.1667, 0.2656], ["H", 0.8333, 0.5, 0.2656], ["H", 0.0, 0.8333, 0.2656], ["H", 1.0, 0.3333, 0.2656], ["O", 0.3849, 0.3171, 0.8497], ["Y", 0.5569, 0.2917, 0.8682], ["O", 0.6498, 0.5215, 0.7121], ["O", 0.0339, 0.0235, 0.8297], ["O", 0.6396, 0.2883, 0.9652], ["O", 0.4112, 0.2106, 0.9092], ["Y", 0.9706, 0.0049, 0.7484], ["O", 0.1414, 0.9854, 0.9027], ["O", 0.8642, 0.6781, 0.6614], ["O", 0.3645, 0.5986, 0.8412], ["O", 0.4744, 0.8436, 0.9075], ["O", 0.6204, 0.944, 0.8234], ["Y", 0.6832, 0.6665, 0.9256], ["O", 0.2465, 0.825, 0.7194], ["O", 0.9557, 0.8276, 0.7724], ["Ti", 0.2019, 0.6286, 0.8191], ["Y", 0.8196, 0.9819, 0.6822], ["O", 0.4608, 0.959, 0.7691], ["Ti", 0.8647, 0.0641, 0.9294], ["Y", 0.1187, 0.6484, 0.7494], ["O", 0.5128, 0.0364, 0.6575], ["O", 0.7883, 0.0297, 0.7637], ["O", 0.9905, 0.4165, 0.9002], ["Y", 0.3365, 0.9626, 0.9074], ["O", 0.8648, 0.7088, 0.8989], ["Y", 0.059, 0.832, 0.6879], ["O", 0.3437, 0.6565, 0.6584], ["Y", 0.0806, 0.8555, 0.8104], ["Y", 0.4883, 0.3269, 0.6902], ["O", 0.1567, 0.7309, 0.9078], ["O", 0.2082, 0.8751, 0.9605], ["O", 0.7706, 0.4742, 0.8571], ["O", 0.9447, 0.7441, 0.8466], ["Y", 0.0268, 0.8157, 0.9364], ["O", 0.6589, 0.3171, 0.6617], ["Y", 0.5615, 0.7175, 0.8152], ["O", 0.6733, 0.3926, 0.9137], ["O", 0.8515, 0.1677, 0.9616], ["Y", 0.6497, 0.9722, 0.8742], ["O", 0.0098, 0.1625, 0.901], ["O", 0.4702, 0.2135, 0.7324], ["O", 0.7514, 0.476, 0.7727], ["Y", 0.84, 0.437, 0.8118], ["O", 0.2797, 0.6219, 0.7835], ["Ti", 0.5265, 0.3238, 0.9413], ["O", 0.9538, 0.6537, 0.722], ["Y", 0.8127, 0.3214, 0.9346], ["O", 0.209, 0.8355, 0.6584], ["Y", 0.5384, 0.3198, 0.7759], ["Y", 0.8346, 0.4973, 0.6879], ["Y", 0.8685, 0.1044, 0.8085], ["O", 0.1752, 0.3519, 0.957], ["O", 0.3231, 0.3922, 0.7079], ["O", 0.1396, 0.0135, 0.7198], ["Y", 0.7706, 0.6574, 0.7499], ["O", 0.8309, 0.6847, 0.9599], ["O", 0.4914, 0.0564, 0.8689], ["Ti", 0.5019, 0.8415, 0.9461], ["O", 0.427, 0.6952, 0.7167], ["O", 0.6536, 0.8265, 0.959], ["Y", 0.5704, 0.6502, 0.6889], ["O", 0.9959, 0.4927, 0.959], ["O", 0.1548, 0.3226, 0.847], ["O", 0.0519, 0.4976, 0.8438], ["O", 0.5114, 0.4881, 0.6576], ["O", 0.81, 0.1568, 0.658], ["Y", 0.9097, 0.2609, 0.7439], ["Y", 0.1783, 0.5287, 0.9312], ["O", 0.3248, 0.1721, 0.661], ["Y", 0.346, 0.5085, 0.751], ["O", 0.002, 0.0186, 0.9547], ["O", 0.2714, 0.4266, 0.9], ["O", 0.0603, 0.1836, 0.7785], ["O", 0.8573, 0.1756, 0.8545], ["O", 0.2841, 0.0568, 0.7943], ["Ti", 0.7355, 0.6348, 0.8543], ["O", 0.3821, 0.3777, 0.781], ["Ti", 0.0183, 0.3067, 0.8705], ["O", 0.1388, 0.3171, 0.6566], ["Ti", 0.6773, 0.1606, 0.6801], ["O", 0.01, 0.5026, 0.6624], ["O", 0.0049, 0.9895, 0.6611], ["Y", 0.464, 0.0135, 0.8162], ["O", 0.9738, 0.1484, 0.7127], ["Y", 0.1638, 0.182, 0.6874], ["O", 0.6241, 0.0014, 0.7043], ["O", 0.6492, 0.8202, 0.6577], ["Ti", 0.3675, 0.4608, 0.8655], ["Y", 0.9559, 0.9328, 0.8733], ["O", 0.2608, 0.8064, 0.8305], ["O", 0.1105, 0.4637, 0.7321], ["Y", 0.9871, 0.6061, 0.8778], ["Y", 0.2057, 0.2034, 0.9268], ["O", 0.5006, 0.9916, 0.9597], ["O", 0.349, 0.2027, 0.9618], ["O", 0.5933, 0.2479, 0.817], ["O", 0.8809, 0.2911, 0.7906], ["Y", 0.5837, 0.88, 0.7468], ["O", 0.3504, 0.6806, 0.9605], ["O", 0.7492, 0.1205, 0.9111], ["O", 0.0523, 0.636, 0.7959], ["O", 0.6546, 0.5816, 0.82], ["Y", 0.2221, 0.2195, 0.8114], ["Y", 0.3927, 0.8448, 0.6831], ["O", 0.7816, 0.9015, 0.9079], ["O", 0.7748, 0.8311, 0.7182], ["O", 0.7308, 0.8086, 0.8529], ["O", 0.5309, 0.4859, 0.9564], ["Y", 0.1835, 0.4873, 0.684], ["Y", 0.3167, 0.015, 0.7463], ["O", 0.5757, 0.6884, 0.7677], ["O", 0.7789, 0.2901, 0.7104], ["O", 0.5638, 0.5506, 0.8802]]}, "structure_after_r2scan": {"lattice_angstrom": [[9.567, 5.524, 0.0], [-9.567, 5.524, 0.0], [0.0, 0.0, 45.37]], "sites_fractional": [["Ga", 0.0017, 0.5013, 0.6205], ["Ga", 0.1724, 0.8335, 0.618], ["Ga", 0.003, 0.9993, 0.6192], ["Ga", 0.1654, 0.333, 0.6167], ["Ga", 0.3344, 0.6651, 0.6176], ["Ga", 0.3327, 0.1669, 0.6209], ["Ga", 0.5011, 0.4984, 0.6181], ["Ga", 0.6625, 0.8298, 0.6174], ["Ga", 0.5014, 0.0075, 0.6164], ["Ga", 0.6643, 0.333, 0.6189], ["Ga", 0.8383, 0.6709, 0.6206], ["Ga", 0.8338, 0.169, 0.6163], ["N", 0.1668, 0.6642, 0.6042], ["N", 0.3337, 0.0042, 0.6039], ["N", 0.1669, 0.1657, 0.6046], ["N", 0.3348, 0.4994, 0.6037], ["N", 0.4988, 0.8365, 0.6041], ["N", 0.4988, 0.3303, 0.6045], ["N", 0.6701, 0.6668, 0.6045], ["N", 0.8343, 0.9995, 0.6052], ["N", 0.6692, 0.1712, 0.6032], ["N", 0.8335, 0.5004, 0.606], ["N", 0.0043, 0.8348, 0.6047], ["N", 0.9989, 0.3355, 0.6038], ["Ga", 0.1662, 0.666, 0.5614], ["Ga", 0.3329, 0.0011, 0.5612], ["Ga", 0.1672, 0.1661, 0.5616], ["Ga", 0.3339, 0.5, 0.561], ["Ga", 0.4996, 0.8337, 0.561], ["Ga", 0.4994, 0.3322, 0.5616], ["Ga", 0.6677, 0.6663, 0.5615], ["Ga", 0.834, 0.9998, 0.5615], ["Ga", 0.6669, 0.1679, 0.5606], ["Ga", 0.8336, 0.5002, 0.5623], ["Ga", 0.0004, 0.8333, 0.5617], ["Ga", 0.0, 0.3346, 0.5611], ["N", 0.0, 0.5, 0.5471], ["N", 0.1667, 0.8333, 0.5471], ["N", 0.0, 0.0, 0.5471], ["N", 0.1667, 0.3333, 0.5471], ["N", 0.3333, 0.6667, 0.5471], ["N", 0.3333, 0.1667, 0.5471], ["N", 0.5, 0.5, 0.5471], ["N", 0.6667, 0.8333, 0.5471], ["N", 0.5, 0.0, 0.5471], ["N", 0.6667, 0.3333, 0.5471], ["N", 0.8333, 0.6667, 0.5471], ["N", 0.8333, 0.1667, 0.5471], ["Ga", 0.0, 0.5, 0.5039], ["Ga", 0.1667, 0.8333, 0.5039], ["Ga", 0.0, 0.0, 0.5039], ["Ga", 0.1667, 0.3333, 0.5039], ["Ga", 0.3333, 0.6667, 0.5039], ["Ga", 0.3333, 0.1667, 0.5039], ["Ga", 0.5, 0.5, 0.5039], ["Ga", 0.6667, 0.8333, 0.5039], ["Ga", 0.5, 0.0, 0.5039], ["Ga", 0.6667, 0.3333, 0.5039], ["Ga", 0.8333, 0.6667, 0.5039], ["Ga", 0.8333, 0.1667, 0.5039], ["N", 0.1667, 0.6667, 0.4898], ["N", 0.3333, 1.0, 0.4898], ["N", 0.1667, 0.1667, 0.4898], ["N", 0.3333, 0.5, 0.4898], ["N", 0.5, 0.8333, 0.4898], ["N", 0.5, 0.3333, 0.4898], ["N", 0.6667, 0.6667, 0.4898], ["N", 0.8333, 1.0, 0.4898], ["N", 0.6667, 0.1667, 0.4898], ["N", 0.8333, 0.5, 0.4898], ["N", 0.0, 0.8333, 0.4898], ["N", 1.0, 0.3333, 0.4898], ["Ga", 0.1667, 0.6667, 0.4467], ["Ga", 0.3333, 1.0, 0.4467], ["Ga", 0.1667, 0.1667, 0.4467], ["Ga", 0.3333, 0.5, 0.4467], ["Ga", 0.5, 0.8333, 0.4467], ["Ga", 0.5, 0.3333, 0.4467], ["Ga", 0.6667, 0.6667, 0.4467], ["Ga", 0.8333, 1.0, 0.4467], ["Ga", 0.6667, 0.1667, 0.4467], ["Ga", 0.8333, 0.5, 0.4467], ["Ga", 0.0, 0.8333, 0.4467], ["Ga", 1.0, 0.3333, 0.4467], ["N", 0.0, 0.5, 0.4326], ["N", 0.1667, 0.8333, 0.4326], ["N", 0.0, 0.0, 0.4326], ["N", 0.1667, 0.3333, 0.4326], ["N", 0.3333, 0.6667, 0.4326], ["N", 0.3333, 0.1667, 0.4326], ["N", 0.5, 0.5, 0.4326], ["N", 0.6667, 0.8333, 0.4326], ["N", 0.5, 0.0, 0.4326], ["N", 0.6667, 0.3333, 0.4326], ["N", 0.8333, 0.6667, 0.4326], ["N", 0.8333, 0.1667, 0.4326], ["Ga", 0.0, 0.5, 0.3894], ["Ga", 0.1667, 0.8333, 0.3894], ["Ga", 0.0, 0.0, 0.3894], ["Ga", 0.1667, 0.3333, 0.3894], ["Ga", 0.3333, 0.6667, 0.3894], ["Ga", 0.3333, 0.1667, 0.3894], ["Ga", 0.5, 0.5, 0.3894], ["Ga", 0.6667, 0.8333, 0.3894], ["Ga", 0.5, 0.0, 0.3894], ["Ga", 0.6667, 0.3333, 0.3894], ["Ga", 0.8333, 0.6667, 0.3894], ["Ga", 0.8333, 0.1667, 0.3894], ["N", 0.1667, 0.6667, 0.3753], ["N", 0.3333, 1.0, 0.3753], ["N", 0.1667, 0.1667, 0.3753], ["N", 0.3333, 0.5, 0.3753], ["N", 0.5, 0.8333, 0.3753], ["N", 0.5, 0.3333, 0.3753], ["N", 0.6667, 0.6667, 0.3753], ["N", 0.8333, 1.0, 0.3753], ["N", 0.6667, 0.1667, 0.3753], ["N", 0.8333, 0.5, 0.3753], ["N", 0.0, 0.8333, 0.3753], ["N", 1.0, 0.3333, 0.3753], ["H", 0.3333, 1.0, 0.3528], ["H", 0.1667, 0.1667, 0.3528], ["H", 0.3333, 0.5, 0.3528], ["H", 0.5, 0.8333, 0.3528], ["H", 0.6667, 0.6667, 0.3528], ["H", 0.6667, 0.1667, 0.3528], ["H", 0.8333, 0.5, 0.3528], ["H", 0.0, 0.8333, 0.3528], ["H", 1.0, 0.3333, 0.3528], ["Ga", 0.9967, 0.498, 0.999], ["Ga", 0.175, 0.8395, 0.9989], ["Ga", 0.9983, 0.0, 0.997], ["Ga", 0.1638, 0.3329, 0.9975], ["Ga", 0.3322, 0.6643, 0.0015], ["Ga", 0.3309, 0.1676, 0.0016], ["Ga", 0.4995, 0.4954, 0.998], ["Ga", 0.6672, 0.8337, 0.0006], ["Ga", 0.5, 0.0044, 0.0008], ["Ga", 0.663, 0.3289, 0.0044], ["Ga", 0.8297, 0.6655, 0.9996], ["Ga", 0.8361, 0.1653, 0.0022], ["N", 0.1653, 0.6663, 0.0133], ["N", 0.3362, 0.0042, 0.0151], ["N", 0.1612, 0.1656, 0.0133], ["N", 0.3343, 0.4974, 0.0129], ["N", 0.4996, 0.8342, 0.0139], ["N", 0.4983, 0.3345, 0.0156], ["N", 0.6621, 0.6645, 0.0134], ["N", 0.8339, 0.9963, 0.0143], ["N", 0.6683, 0.1633, 0.0157], ["N", 0.8318, 0.4999, 0.014], ["N", 0.0013, 0.8342, 0.0124], ["N", 0.0012, 0.3351, 0.0144], ["Ga", 0.166, 0.6667, 0.0567], ["Ga", 0.3336, 0.0005, 0.0576], ["Ga", 0.1648, 0.1664, 0.0565], ["Ga", 0.3335, 0.4987, 0.0565], ["Ga", 0.5002, 0.8337, 0.0572], ["Ga", 0.4991, 0.334, 0.0579], ["Ga", 0.6655, 0.6657, 0.0568], ["Ga", 0.8342, 0.9992, 0.0572], ["Ga", 0.6668, 0.1654, 0.0582], ["Ga", 0.8343, 0.5009, 0.0572], ["Ga", 0.0006, 0.8343, 0.056], ["Ga", 0.0011, 0.3343, 0.057], ["N", 0.0, 0.5, 0.0714], ["N", 0.1667, 0.8333, 0.0714], ["N", 0.0, 0.0, 0.0714], ["N", 0.1667, 0.3333, 0.0714], ["N", 0.3333, 0.6667, 0.0714], ["N", 0.3333, 0.1667, 0.0714], ["N", 0.5, 0.5, 0.0714], ["N", 0.6667, 0.8333, 0.0714], ["N", 0.5, 0.0, 0.0714], ["N", 0.6667, 0.3333, 0.0714], ["N", 0.8333, 0.6667, 0.0714], ["N", 0.8333, 0.1667, 0.0714], ["Ga", 0.0, 0.5, 0.1145], ["Ga", 0.1667, 0.8333, 0.1145], ["Ga", 0.0, 0.0, 0.1145], ["Ga", 0.1667, 0.3333, 0.1145], ["Ga", 0.3333, 0.6667, 0.1145], ["Ga", 0.3333, 0.1667, 0.1145], ["Ga", 0.5, 0.5, 0.1145], ["Ga", 0.6667, 0.8333, 0.1145], ["Ga", 0.5, 0.0, 0.1145], ["Ga", 0.6667, 0.3333, 0.1145], ["Ga", 0.8333, 0.6667, 0.1145], ["Ga", 0.8333, 0.1667, 0.1145], ["N", 0.1667, 0.6667, 0.1286], ["N", 0.3333, 1.0, 0.1286], ["N", 0.1667, 0.1667, 0.1286], ["N", 0.3333, 0.5, 0.1286], ["N", 0.5, 0.8333, 0.1286], ["N", 0.5, 0.3333, 0.1286], ["N", 0.6667, 0.6667, 0.1286], ["N", 0.8333, 1.0, 0.1286], ["N", 0.6667, 0.1667, 0.1286], ["N", 0.8333, 0.5, 0.1286], ["N", 0.0, 0.8333, 0.1286], ["N", 1.0, 0.3333, 0.1286], ["Ga", 0.1667, 0.6667, 0.1717], ["Ga", 0.3333, 1.0, 0.1717], ["Ga", 0.1667, 0.1667, 0.1717], ["Ga", 0.3333, 0.5, 0.1717], ["Ga", 0.5, 0.8333, 0.1717], ["Ga", 0.5, 0.3333, 0.1717], ["Ga", 0.6667, 0.6667, 0.1717], ["Ga", 0.8333, 1.0, 0.1717], ["Ga", 0.6667, 0.1667, 0.1717], ["Ga", 0.8333, 0.5, 0.1717], ["Ga", 0.0, 0.8333, 0.1717], ["Ga", 1.0, 0.3333, 0.1717], ["N", 0.0, 0.5, 0.1858], ["N", 0.1667, 0.8333, 0.1858], ["N", 0.0, 0.0, 0.1858], ["N", 0.1667, 0.3333, 0.1858], ["N", 0.3333, 0.6667, 0.1858], ["N", 0.3333, 0.1667, 0.1858], ["N", 0.5, 0.5, 0.1858], ["N", 0.6667, 0.8333, 0.1858], ["N", 0.5, 0.0, 0.1858], ["N", 0.6667, 0.3333, 0.1858], ["N", 0.8333, 0.6667, 0.1858], ["N", 0.8333, 0.1667, 0.1858], ["Ga", 0.0, 0.5, 0.229], ["Ga", 0.1667, 0.8333, 0.229], ["Ga", 0.0, 0.0, 0.229], ["Ga", 0.1667, 0.3333, 0.229], ["Ga", 0.3333, 0.6667, 0.229], ["Ga", 0.3333, 0.1667, 0.229], ["Ga", 0.5, 0.5, 0.229], ["Ga", 0.6667, 0.8333, 0.229], ["Ga", 0.5, 0.0, 0.229], ["Ga", 0.6667, 0.3333, 0.229], ["Ga", 0.8333, 0.6667, 0.229], ["Ga", 0.8333, 0.1667, 0.229], ["N", 0.1667, 0.6667, 0.2431], ["N", 0.3333, 1.0, 0.2431], ["N", 0.1667, 0.1667, 0.2431], ["N", 0.3333, 0.5, 0.2431], ["N", 0.5, 0.8333, 0.2431], ["N", 0.5, 0.3333, 0.2431], ["N", 0.6667, 0.6667, 0.2431], ["N", 0.8333, 1.0, 0.2431], ["N", 0.6667, 0.1667, 0.2431], ["N", 0.8333, 0.5, 0.2431], ["N", 0.0, 0.8333, 0.2431], ["N", 1.0, 0.3333, 0.2431], ["H", 0.3333, 1.0, 0.2656], ["H", 0.1667, 0.1667, 0.2656], ["H", 0.3333, 0.5, 0.2656], ["H", 0.5, 0.8333, 0.2656], ["H", 0.6667, 0.6667, 0.2656], ["H", 0.6667, 0.1667, 0.2656], ["H", 0.8333, 0.5, 0.2656], ["H", 0.0, 0.8333, 0.2656], ["H", 1.0, 0.3333, 0.2656], ["O", 0.3598, 0.305, 0.85], ["Y", 0.5362, 0.2803, 0.8682], ["O", 0.6549, 0.5317, 0.7093], ["O", 0.0088, 0.0114, 0.83], ["O", 0.6299, 0.2819, 0.9651], ["O", 0.3931, 0.1981, 0.9094], ["Y", 0.9576, 0.0078, 0.7482], ["O", 0.1225, 0.969, 0.9018], ["O", 0.8716, 0.6839, 0.6606], ["O", 0.3462, 0.5875, 0.8435], ["O", 0.4524, 0.8312, 0.9074], ["O", 0.5946, 0.9286, 0.8219], ["Y", 0.6697, 0.6522, 0.925], ["O", 0.2457, 0.8484, 0.7174], ["O", 0.9454, 0.8319, 0.7716], ["Ti", 0.1864, 0.6365, 0.8185], ["Y", 0.8148, 0.984, 0.6825], ["O", 0.4346, 0.9498, 0.7684], ["Ti", 0.8312, 0.0304, 0.932], ["Y", 0.138, 0.6692, 0.7477], ["O", 0.5122, 0.0417, 0.6567], ["O", 0.772, 0.0303, 0.7629], ["O", 0.9706, 0.3972, 0.8991], ["Y", 0.3169, 0.9488, 0.9069], ["O", 0.8501, 0.6974, 0.8985], ["Y", 0.0599, 0.8406, 0.6882], ["O", 0.3428, 0.6605, 0.6584], ["Y", 0.0626, 0.8534, 0.8102], ["Y", 0.4887, 0.3334, 0.6917], ["O", 0.1351, 0.712, 0.9078], ["O", 0.1997, 0.8676, 0.9594], ["O", 0.7474, 0.4617, 0.856], ["O", 0.9153, 0.7247, 0.8443], ["Y", 0.014, 0.802, 0.9362], ["O", 0.6583, 0.3212, 0.6613], ["Y", 0.527, 0.6974, 0.8132], ["O", 0.6585, 0.3748, 0.913], ["O", 0.8398, 0.1557, 0.962], ["Y", 0.6255, 0.9524, 0.8733], ["O", 0.9855, 0.1324, 0.9028], ["O", 0.4604, 0.2375, 0.7369], ["O", 0.7382, 0.4829, 0.7737], ["Y", 0.8355, 0.4445, 0.8111], ["O", 0.2877, 0.6346, 0.7852], ["Ti", 0.5123, 0.3118, 0.9411], ["O", 0.9589, 0.6588, 0.7216], ["Y", 0.7976, 0.304, 0.9349], ["O", 0.2048, 0.8385, 0.6577], ["Y", 0.523, 0.3426, 0.7823], ["Y", 0.8361, 0.5031, 0.6874], ["Y", 0.8438, 0.0965, 0.8086], ["O", 0.1643, 0.3446, 0.9572], ["O", 0.3246, 0.4029, 0.7074], ["O", 0.1316, 0.0229, 0.7202], ["Y", 0.7692, 0.6599, 0.748], ["O", 0.8183, 0.6738, 0.9595], ["O", 0.4746, 0.0452, 0.8687], ["Ti", 0.4937, 0.8382, 0.9455], ["O", 0.4041, 0.6979, 0.7169], ["O", 0.6597, 0.8417, 0.9583], ["Y", 0.5557, 0.6503, 0.6891], ["O", 0.983, 0.4819, 0.9584], ["O", 0.1204, 0.308, 0.8484], ["O", 0.0344, 0.5136, 0.8406], ["O", 0.5086, 0.4916, 0.6577], ["O", 0.8072, 0.1581, 0.6577], ["Y", 0.9023, 0.266, 0.7449], ["Y", 0.1657, 0.5212, 0.9307], ["O", 0.3245, 0.1777, 0.6617], ["Y", 0.3314, 0.5073, 0.7512], ["O", 0.988, 0.003, 0.955], ["O", 0.248, 0.4068, 0.9008], ["O", 0.0378, 0.1823, 0.7791], ["O", 0.8294, 0.144, 0.8564], ["O", 0.2647, 0.0574, 0.7949], ["Ti", 0.707, 0.6177, 0.8524], ["O", 0.3501, 0.3806, 0.7841], ["Ti", 0.9895, 0.2655, 0.8753], ["O", 0.1414, 0.3255, 0.6565], ["Ti", 0.6755, 0.1642, 0.6798], ["O", 0.0085, 0.5029, 0.6616], ["O", 0.0029, 0.996, 0.661], ["Y", 0.4458, 0.0097, 0.8158], ["O", 0.9682, 0.1559, 0.7126], ["Y", 0.1608, 0.1887, 0.6876], ["O", 0.617, 0.0024, 0.704], ["O", 0.6473, 0.8197, 0.6577], ["Ti", 0.3491, 0.4504, 0.8668], ["Y", 0.931, 0.9129, 0.8733], ["O", 0.2429, 0.812, 0.8307], ["O", 0.1073, 0.47, 0.7329], ["Y", 0.9604, 0.5878, 0.8779], ["Y", 0.1875, 0.1885, 0.928], ["O", 0.4896, 0.9852, 0.9595], ["O", 0.3377, 0.1926, 0.9619], ["O", 0.5719, 0.2417, 0.8178], ["O", 0.8579, 0.2853, 0.7913], ["Y", 0.5672, 0.8792, 0.7471], ["O", 0.3466, 0.6729, 0.9599], ["O", 0.7263, 0.0949, 0.9128], ["O", 0.051, 0.6446, 0.7922], ["O", 0.6097, 0.5512, 0.8196], ["Y", 0.1945, 0.2131, 0.813], ["Y", 0.3877, 0.8526, 0.6825], ["O", 0.7541, 0.8772, 0.9062], ["O", 0.769, 0.8349, 0.7181], ["O", 0.7036, 0.7886, 0.8507], ["O", 0.5199, 0.4767, 0.956], ["Y", 0.1805, 0.4928, 0.6844], ["Y", 0.3089, 0.0325, 0.7473], ["O", 0.5627, 0.6798, 0.7654], ["O", 0.7736, 0.2933, 0.71], ["O", 0.5442, 0.5347, 0.8811]]}, "definitions": "The barrier for holes is the channel's valence edge less the insulator's, and that for electrons is the insulator's conduction edge less the channel's. By our own rule, the glass's valence edge passes over one filled level for every 20 anions, which in oxides usually puts it 0.2 to 0.7 eV under the highest, and with nitrogen can put it further. Its conduction edge passes over up to as many empty levels that are spread over fewer than ten atoms.", "run_times": ["r²SCAN and HSE06 on the channel's crystal (4 atoms): 11 s on 16 vCPUs (Intel Xeon).", "melt, quench and vibrations of the glass with PET-MAD, 6 runs (104 atoms): 2,164 to 2,673 s each on 4 vCPUs (AMD EPYC).", "r²SCAN relaxation of the glass in the DFT code, 6 runs (104 atoms): 203 to 1,506 s each on 16 vCPUs (AMD EPYC, Intel Xeon).", "levels of the glass in the DFT code, once with HSE06 and twice with dielectric-dependent PBE0, 6 runs (104 atoms): 273 to 730 s each on 16 vCPUs (AMD EPYC, Intel Xeon).", "melt and quench of the insulator on the channel with PET-MAD, 10 runs (281 atoms): 1,304 to 1,877 s each on 16 vCPUs (AMD EPYC).", "r²SCAN relaxation of the stack in the DFT code, 10 runs (371 atoms): 334 to 1,432 s each on 16 vCPUs (AMD EPYC, Intel Xeon)."]}